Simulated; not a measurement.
{"material": "amorphous SiO₂/largely crystalline HfO₂ with an oxide layer of 50% Ce and 50% Nb", "family": "dipole layers between amorphous silica and largely crystalline hafnia", "design": {"dopant": "Nb", "codopant": "Ce", "share": 50}, "added_cations_1e14_per_cm2": {"Ce": 3.63, "Nb": 3.63}, "method": "Learned potentials made this structure. NEP89 quenched the two films, and PET-MAD relaxed them, and then, with every mass set to 25 u, melted the middle of the stack at 5000 K, held it at 3200 K for 4.5 ps, cooled it to 1400 K in 9 ps and then to 100 K, and relaxed it. r²SCAN at 500 eV (PAW, Γ point, dipole correction) then relaxed it for up to 12 steps, towards 0.12 eV/Å. Atoms tagged 0 stayed where the potentials put them, and those tagged 2 moved as one body. The undoped stacks' and crystalline oxides' values were calculated beforehand in the DFT code, with the same PAW files. A threshold shift is the vacuum step of a blank, which is the same stack with a layer of HfO₂, less this stack's.", "check_against_measurements": "This method missed its check: for six elements, differences between mean shifts were 0.32 V off, where 0.25 was allowed and predicting no change gives 0.44. That supports a large change's direction, and not its size. The other quantities are unchecked. No measured shift was compared for Ce. No measured shift was compared for Nb.", "limits": "There is no silicon channel, gate metal or fixed charge, and the layer was put at the interface by hand. The potentials have no explicit long-range electrostatics. PET-MAD's energies favour large dipoles more than r²SCAN's do, so it probably exaggerates differences between layers. The slab's free faces can set its gap. The melt's height is fixed by an assumed volume for each oxide, which the added thickness mostly repeats.", "note": "This is one small glass. Its step scatters from glass to glass by 0.6 to 1.2 V, depending on the layer, so only the mean of many is a prediction. A state's shares are as the DFT code divides it among the atoms, and another division would give other shares.", "zero_of_the_shifts": "The blank only adds HfO₂ to HfO₂, which should shift nothing, yet its vacuum step lies 0.26 ± 0.05 V from that of the stack with no layer, for an unknown cause. So the zero of these shifts is unsure by about that much, and those from the blank were mostly more negative than the measured ones.", "threshold_shift_of_all_cells_V": {"mean": -0.477, "standard_error": 0.052, "cells": 123, "mean_from_the_stack_with_no_layer": -0.204}, "r2SCAN": {"vacuum_step_hafnia_less_silica_eV": -0.888, "slab_gap_eV": 1.699, "highest_filled_state_shares": {"Si": 0.0, "O": 0.9, "Hf": 0.02, "Nb": 0.0, "Ce": 0.07}, "lowest_empty_state_shares": {"Si": 0.0, "O": 0.04, "Hf": 0.0, "Nb": 0.0, "Ce": 0.96}, "threshold_shift_V": -1.204, "largest_force_left_eV_per_angstrom": 0.07, "dopants": {"Ce": {"effective_coordination_number": 4.29, "oxygen_bond_angstrom": 2.182, "share_of_its_oxygens_on_Si": 0.29, "share_of_its_oxygens_on_Hf": 0.59}, "Nb": {"effective_coordination_number": 4.69, "oxygen_bond_angstrom": 1.924, "share_of_its_oxygens_on_Si": 0.16, "share_of_its_oxygens_on_Hf": 0.68}}, "Si_O_Si_bridges": 44, "oxygens_on_one_Si": 8, "O_O_bonds": 0}, "structure_from_the_learned_potentials": {"cell_angstrom": [10.5, 10.5, 30.0], "elements": "Si O Si Si Si O O O O Si O O Si O O O O O Si O O Si O O Si Si O Si O Si O O O O Si O O Si O Si O O O Si Si O Si Si Si O Si O O O Si O O O O O O O O Si O O O O O Si O O O Hf Hf Hf Hf Hf Hf O Hf O Hf O O O O O Hf Hf O O O O Hf O O O Hf O O O O O Hf O O O O Hf Hf Hf Hf O O O O O O O O Hf O Hf O O O Hf O O O O Hf O O O O Hf O Hf O O Hf O Nb O Nb O O Nb Ce Nb O O O O Ce O O O O Ce Ce O O O O O O O", "tags": "11110110001110111110001100100110001001000111100100111100011001000011011112122121111121212221122221111212121121221211221111211221112211222222122211111111111111111111111111", "positions_angstrom": [[8.969, 8.551, 12.099], [9.308, 10.139, 12.201], [6.141, 7.601, 11.929], [2.329, 7.355, 9.722], [8.864, 7.868, 6.564], [10.262, 2.081, 12.039], [1.703, 6.213, 10.705], [5.533, 2.681, 6.901], [7.373, 4.471, 6.261], [2.384, 2.802, 9.116], [10.07, 7.792, 12.974], [9.285, 3.948, 10.543], [5.083, 4.782, 11.887], [10.433, 10.126, 8.792], [4.562, 10.045, 10.549], [8.8, 1.148, 10.037], [9.003, 8.164, 10.512], [3.288, 1.739, 9.917], [7.866, 7.453, 9.603], [9.747, 3.645, 5.612], [7.304, 3.575, 8.705], [9.928, 2.061, 5.992], [5.909, 6.068, 12.446], [8.031, 1.028, 18.337], [4.35, 5.27, 9.021], [6.373, 3.944, 7.411], [2.536, 8.568, 10.761], [0.784, 9.171, 7.78], [3.167, 4.187, 8.902], [2.034, 5.564, 12.17], [0.773, 4.5, 12.313], [6.188, 0.344, 5.882], [8.029, 0.079, 7.728], [1.421, 7.861, 8.465], [0.14, 3.427, 11.245], [2.064, 2.247, 7.653], [4.922, 0.519, 8.235], [6.112, 1.912, 12.147], [10.311, 8.581, 6.643], [8.949, 4.845, 6.394], [3.718, 6.763, 9.1], [2.107, 6.498, 13.507], [7.459, 8.204, 12.656], [8.523, 4.506, 9.252], [4.673, 0.923, 9.775], [1.906, 10.106, 7.096], [2.13, 1.106, 6.52], [9.008, 1.128, 11.655], [5.07, 1.144, 6.735], [5.334, 5.141, 7.752], [3.664, 9.31, 11.64], [5.125, 6.854, 15.661], [5.824, 1.748, 10.544], [7.9, 5.869, 9.79], [7.746, 10.481, 6.122], [3.649, 1.097, 5.936], [9.071, 6.394, 5.888], [5.248, 4.863, 10.289], [0.438, 0.726, 14.465], [9.815, 1.931, 7.621], [0.899, 1.515, 5.521], [2.97, 10.155, 12.815], [9.45, 4.824, 7.951], [9.256, 0.728, 8.56], [8.181, 7.773, 8.049], [7.981, 8.925, 5.682], [3.478, 4.826, 12.143], [7.701, 1.739, 12.352], [8.751, 1.072, 5.405], [1.398, 0.053, 18.376], [6.427, 7.806, 10.316], [1.113, 3.097, 10.021], [1.59, 8.951, 21.478], [6.954, 9.191, 24.166], [4.126, 3.034, 16.703], [8.704, 6.607, 23.067], [5.201, 1.355, 23.065], [3.693, 2.313, 20.253], [5.202, 6.604, 23.068], [5.616, 6.283, 20.876], [4.093, 5.801, 19.502], [9.594, 3.348, 18.231], [6.565, 6.171, 16.918], [0.809, 1.556, 18.529], [1.7, 10.486, 24.536], [8.982, 4.036, 20.689], [10.457, 5.198, 22.588], [0.816, 4.572, 19.533], [10.453, 9.194, 24.167], [1.702, 6.605, 23.072], [10.449, 10.448, 22.583], [1.737, 1.999, 20.924], [8.184, 9.242, 20.436], [3.45, 10.443, 22.581], [10.453, 3.941, 24.169], [6.953, 2.468, 22.777], [1.7, 2.792, 24.592], [10.089, 5.997, 17.638], [7.553, 3.015, 17.722], [5.36, 0.841, 13.08], [8.197, 6.425, 20.763], [8.704, 8.042, 24.594], [8.926, 1.317, 20.918], [5.202, 10.484, 24.538], [7.104, 0.597, 20.172], [10.453, 7.724, 22.777], [0.183, 9.735, 19.133], [8.565, 2.479, 15.987], [8.7, 10.484, 24.542], [3.364, 9.048, 20.663], [8.704, 1.356, 23.067], [3.453, 9.191, 24.165], [10.234, 8.988, 20.88], [1.702, 8.045, 24.595], [5.341, 8.904, 20.832], [2.783, 10.223, 19.145], [6.954, 10.441, 22.581], [3.452, 7.717, 22.78], [5.371, 6.901, 18.452], [3.917, 2.069, 18.386], [4.752, 8.321, 12.379], [1.339, 4.772, 17.407], [10.452, 2.476, 22.774], [10.387, 2.594, 20.077], [3.767, 1.356, 15.389], [6.953, 7.718, 22.778], [8.699, 5.234, 24.539], [6.722, 7.838, 19.895], [8.513, 9.845, 16.393], [7.774, 7.598, 17.998], [5.202, 2.792, 24.591], [3.448, 5.191, 22.585], [6.909, 4.498, 20.611], [4.719, 4.015, 20.419], [6.95, 5.192, 22.583], [3.451, 2.468, 22.778], [5.2, 5.233, 24.541], [3.451, 3.94, 24.169], [8.704, 2.792, 24.594], [1.7, 1.357, 23.063], [6.252, 9.796, 18.634], [5.203, 8.043, 24.592], [6.952, 3.94, 24.167], [1.702, 5.235, 24.548], [6.87, 0.009, 17.014], [8.013, 6.094, 15.508], [9.566, 5.533, 19.452], [5.911, 4.239, 16.968], [3.308, 4.663, 18.047], [3.396, 6.387, 15.15], [9.821, 5.98, 14.588], [4.328, 10.407, 14.489], [1.966, 3.012, 16.638], [0.003, 7.841, 15.557], [2.915, 7.215, 20.035], [7.598, 5.043, 18.682], [1.096, 9.382, 14.345], [5.689, 3.439, 12.521], [2.189, 6.452, 16.524], [10.325, 7.265, 19.83], [3.702, 4.61, 15.173], [9.731, 8.336, 17.475], [10.483, 1.983, 16.243], [5.164, 1.177, 20.95], [0.238, 4.46, 15.565], [3.185, 8.892, 14.997], [1.099, 10.124, 16.841], [6.868, 2.689, 19.682], [5.777, 9.81, 15.522], [6.077, 1.734, 16.793]]}, "structure_after_r2SCAN": {"cell_angstrom": [10.5, 10.5, 30.0], "elements": "Si O Si Si Si O O O O Si O O Si O O O O O Si O O Si O O Si Si O Si O Si O O O O Si O O Si O Si O O O Si Si O Si Si Si O Si O O O Si O O O O O O O O Si O O O O O Si O O O Hf Hf Hf Hf Hf Hf O Hf O Hf O O O O O Hf Hf O O O O Hf O O O Hf O O O O O Hf O O O O Hf Hf Hf Hf O O O O O O O O Hf O Hf O O O Hf O O O O Hf O O O O Hf O Hf O O Hf O Nb O Nb O O Nb Ce Nb O O O O Ce O O O O Ce Ce O O O O O O O", "tags": "11110110001110111110001100100110001001000111100100111100011001000011011112122121111121212221122221111212121121221211221111211221112211222222122211111111111111111111111111", "positions_angstrom": [[8.9, 8.594, 12.066], [9.239, 10.174, 12.205], [6.088, 7.612, 11.899], [2.318, 7.34, 9.71], [8.864, 7.868, 6.564], [10.238, 2.092, 12.021], [1.663, 6.192, 10.66], [5.533, 2.681, 6.901], [7.373, 4.471, 6.261], [2.384, 2.802, 9.116], [10.008, 7.81, 12.899], [9.281, 3.969, 10.54], [5.052, 4.792, 11.881], [10.433, 10.126, 8.792], [4.529, 10.027, 10.518], [8.783, 1.165, 10.025], [8.931, 8.229, 10.482], [3.28, 1.737, 9.918], [7.822, 7.464, 9.589], [9.747, 3.645, 5.612], [7.304, 3.575, 8.705], [9.928, 2.061, 5.992], [5.884, 6.08, 12.42], [7.967, 1.062, 18.157], [4.35, 5.27, 9.021], [6.373, 3.944, 7.411], [2.492, 8.55, 10.754], [0.784, 9.171, 7.78], [3.167, 4.187, 8.902], [1.998, 5.582, 12.142], [0.762, 4.496, 12.297], [6.188, 0.344, 5.882], [8.029, 0.079, 7.728], [1.421, 7.861, 8.465], [0.133, 3.429, 11.226], [2.064, 2.247, 7.653], [4.922, 0.519, 8.235], [6.079, 1.931, 12.14], [10.311, 8.581, 6.643], [8.949, 4.845, 6.394], [3.718, 6.763, 9.1], [2.022, 6.569, 13.43], [7.394, 8.244, 12.623], [8.514, 4.519, 9.248], [4.662, 0.918, 9.773], [1.906, 10.106, 7.096], [2.13, 1.106, 6.52], [8.968, 1.162, 11.644], [5.07, 1.144, 6.735], [5.334, 5.141, 7.752], [3.616, 9.316, 11.611], [5.042, 6.935, 15.557], [5.811, 1.745, 10.536], [7.901, 5.885, 9.796], [7.746, 10.481, 6.122], [3.649, 1.097, 5.936], [9.071, 6.394, 5.888], [5.244, 4.85, 10.286], [0.365, 0.786, 14.363], [9.815, 1.931, 7.621], [0.899, 1.515, 5.521], [2.906, 10.192, 12.748], [9.45, 4.824, 7.951], [9.256, 0.728, 8.56], [8.181, 7.773, 8.049], [7.981, 8.925, 5.682], [3.45, 4.868, 12.121], [7.674, 1.798, 12.34], [8.751, 1.072, 5.405], [1.298, 0.088, 18.212], [6.369, 7.794, 10.283], [1.104, 3.088, 10.01], [1.476, 9.035, 21.334], [6.84, 9.255, 24.003], [4.016, 3.092, 16.571], [8.59, 6.671, 22.904], [5.087, 1.419, 22.902], [3.594, 2.36, 20.091], [5.088, 6.669, 22.905], [5.496, 6.33, 20.743], [3.97, 5.859, 19.408], [9.494, 3.397, 18.09], [6.444, 6.22, 16.812], [0.704, 1.587, 18.371], [1.586, 10.55, 24.372], [8.874, 4.086, 20.54], [10.343, 5.262, 22.425], [0.706, 4.633, 19.4], [10.339, 9.258, 24.004], [1.588, 6.669, 22.908], [10.335, 10.512, 22.42], [1.626, 2.05, 20.764], [8.075, 9.285, 20.281], [3.336, 10.507, 22.418], [10.339, 4.006, 24.006], [6.84, 2.532, 22.614], [1.586, 2.856, 24.429], [9.984, 6.06, 17.52], [7.45, 3.064, 17.562], [5.329, 0.835, 13.039], [8.06, 6.454, 20.614], [8.59, 8.107, 24.431], [8.846, 1.351, 20.746], [5.088, 10.548, 24.374], [7.0, 0.652, 20.013], [10.34, 7.788, 22.614], [0.087, 9.756, 18.952], [8.48, 2.618, 15.815], [8.586, 10.548, 24.378], [3.25, 9.112, 20.532], [8.59, 1.42, 22.903], [3.339, 9.256, 24.002], [10.125, 9.088, 20.738], [1.588, 8.109, 24.432], [5.223, 8.946, 20.716], [2.678, 10.278, 18.992], [6.84, 10.506, 22.418], [3.338, 7.782, 22.616], [5.249, 6.931, 18.336], [3.847, 2.107, 18.232], [4.692, 8.318, 12.35], [1.256, 4.852, 17.311], [10.338, 2.54, 22.611], [10.285, 2.64, 19.925], [3.66, 1.384, 15.288], [6.839, 7.782, 22.615], [8.585, 5.298, 24.375], [6.597, 7.889, 19.784], [8.429, 9.857, 16.233], [7.649, 7.654, 17.891], [5.088, 2.856, 24.428], [3.335, 5.255, 22.422], [6.79, 4.528, 20.47], [4.637, 4.05, 20.273], [6.836, 5.256, 22.42], [3.338, 2.533, 22.614], [5.086, 5.297, 24.378], [3.337, 4.004, 24.005], [8.59, 2.857, 24.431], [1.586, 1.421, 22.9], [6.133, 9.864, 18.509], [5.089, 8.107, 24.428], [6.839, 4.004, 24.003], [1.588, 5.299, 24.385], [6.787, 0.043, 16.888], [7.936, 6.215, 15.442], [9.442, 5.593, 19.334], [5.811, 4.284, 16.807], [3.202, 4.691, 17.964], [3.292, 6.512, 15.093], [9.716, 6.018, 14.485], [4.247, 10.429, 14.42], [1.879, 3.08, 16.525], [-0.05, 7.85, 15.445], [2.789, 7.272, 19.919], [7.494, 5.084, 18.535], [0.997, 9.434, 14.296], [5.639, 3.449, 12.531], [2.112, 6.563, 16.496], [10.187, 7.322, 19.731], [3.565, 4.726, 15.105], [9.597, 8.365, 17.349], [10.398, 2.082, 16.109], [5.055, 1.227, 20.786], [0.176, 4.532, 15.468], [3.097, 8.888, 14.896], [1.037, 10.141, 16.673], [6.779, 2.721, 19.52], [5.678, 9.812, 15.436], [6.01, 1.763, 16.625]]}, "run_times": ["melt and quench of 2 cells with the learned potential PET-MAD, 64 runs (170 atoms): 2,594 to 6,460 s each on 4 vCPUs (AMD EPYC, Intel Xeon).", "r²SCAN relaxation, 128 runs (170 atoms): 470 to 13,228 s each on 16 vCPUs (AMD EPYC, Intel Xeon).", "HSE06 single point, 4 runs (170 atoms): 803 to 1,091 s each on 16 vCPUs (AMD EPYC)."]}